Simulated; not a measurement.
{"formula": "Ca3Pd9AuB2", "space_group": "P-3m1", "property": "orbital make-up of the electronic states", "method": {"name": "r²SCAN, with Löwdin's projections of the states", "program": "our DFT code", "known_error": "In our tests on 61 crystals, our DFT code and VASP agreed within 0.05 eV on a centre and 1 point on a share nine times in ten, but another choice of orbitals often changes a share by 10 to 60% of itself, and typically moves a centre by 0.1 eV, or by 0.3 for an early metal's d and 0.7 for a metal's p."}, "notes": ["Our DFT code projects the states on free atoms' orbitals, made orthogonal by Löwdin's method, and our own script averages over energy, so counts and shares are approximate.", "A shell's centre is the mean energy of the middle 80% of its filled states, over all its element's atoms, and its marks are the means around their 10% and 90% points. Its count includes its share of the bonds, so a formally empty shell has one too.", "Energies are from the Fermi level, and states are counted down to −12 eV, or −17 for B 2p. A shell may have gaps between its marks, so its centre is a mean and needn't be a level. Weight in a distant band can pull a mark far out, and the centre too.", "Densities of states are of both spins, and are converged to about 5%, except beside narrow peaks and in dips. Those at the Fermi level are averaged over about 0.1 eV, so beside a steep edge they take in its tail.", "The empty d shell of Ca is projected on for the shares, and not for the counts.", "The d shell of Ca is wide enough to take in part of the neighbours' states, so its weight at the Fermi level can be too high.", "These states are calculated without spin–orbit coupling, which would split Au 5d."], "caution": "Some of these results are doubtful; see the notes after them.", "structure": {"cell": {"a": 5.752, "c": 9.21}, "sites": [["Ca", "1a", 0, 0, 0], ["Ca", "2d", "1/3", "2/3", 0.3842], ["Pd", "3e", 0.5, 0, 0], ["Pd", "6i", 0.1637, 0.8363, 0.7322], ["Au", "1b", 0, 0, 0.5], ["B", "2d", "1/3", "2/3", 0.854]], "relaxed_in": "r²SCAN", "starting_structure": "a calculated one from the Alexandria database"}, "values": {"filled_shells": {"Pd 4d": {"electrons_per_atom": 9.4, "centre_eV": -2.96, "lower_mark_eV": -5.0, "upper_mark_eV": -1.5}, "Au 5d": {"electrons_per_atom": 9.7, "centre_eV": -4.37, "lower_mark_eV": -5.5, "upper_mark_eV": -2.2}, "B 2p": {"electrons_per_atom": 2.4, "centre_eV": -4.64, "lower_mark_eV": -6.4, "upper_mark_eV": -0.9}}, "states_at_the_fermi_level_per_eV_per_atom": 0.27, "mean_states_per_eV_per_atom_in_ranges_from_the_fermi_level": {"−1.5 to 0 eV": 0.52, "−0.3 to 0 eV": 0.24, "0 to 0.3 eV": 0.29, "0 to 1.5 eV": 0.33}, "shares_at_the_fermi_level_percent": {"Pd 4d": 27, "B 2p": 17, "Ca 3d": 13, "Au 5d": 2, "the rest": 42}, "states_at_the_fermi_level_per_eV_per_atom_of_its_element": {"Ca 3d": 0.18, "Pd 4d": 0.12, "Au 5d": 0.074, "B 2p": 0.34}}, "ground_state": {"method": "r²SCAN", "program": "our DFT code", "energy_above_hull_meV_per_atom": 94, "magnetic_order": "none"}, "notes_on_the_results": {"notes": ["Within 1.5 eV of the Fermi level the density of states, per eV and atom and averaged over about 0.1 eV, is highest (1.01) at the lower end of that range. Within 1.5 eV of the Fermi level it is lowest (0.20) at −0.30 eV.", "The rest of the states lies in shells that aren't named, such as most elements' outer s, or in no orbital, as between the atoms. At the Fermi level it is so large that the named shells are a poor description. Most metals' empty p shells aren't projected on, so their neighbours' counts and shares take in part of that weight."]}, "run_times": {"this_property": ["Our DFT code, r²SCAN single point with density of states, 2 runs (15 atoms, 196 k-points, 1,183-point k-mesh for the density of states): 17 to 36 s each on 16 vCPUs.", "Of these, the runs added for the analysis of the shells (methods run: r²SCAN) used 4.5 vCPU-minutes.", "Of these, the runs added for the analysis of the Fermi level (methods run: r²SCAN) used 9.6 vCPU-minutes.", "A calculation may also rest on runs that weren't added for it."]}}